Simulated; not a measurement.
{"formula": "InAsS3", "space_group": "Cmc2_1", "property": "point defect", "of": {"defect": "S on In's site"}, "method": {"name": "DD-RSH-CAM supercell at one k-point, with the atoms held where r²SCAN+rVV10 left them after a search in PBEsol, and corrected for its size", "program": "VASP 6.6.1, with our DFT code for the band gap and the permittivities, and pydefect 0.10.1 for the correction"}, "notes": ["Charges from +3 to +1 were calculated, in a supercell of 50 atoms whose images lie 9.7 Å apart. There, at one mean-value k-point, away from Γ, VASP relaxed ten defect structures with PBEsol, and then, with r²SCAN+rVV10, the best at each charge that the defect held. A relaxation stops, often at its first step in the second functional, once it is predicted to gain under 4 meV more in the first or 8 meV in the second, and that gain is counted. One that runs out of steps may have up to 50 meV left. The size correction (after Kumagai and Oba) uses a static permittivity of 8 to 96 by axis.", "Only the nearest neighbours are listed, so longer bonds may be left out.", "A shallow level's depth isn't the hybrid's own, since the model takes its mass and permittivity from the study in r²SCAN.", "The remaining notes are on the crystal's structure and ground state.", "The gap in r²SCAN+rVV10 is typically 20 to 30% too narrow, by our tests."], "caution": "Some of these results are doubtful; see the notes after them.", "values": {"host_band_gap_eV": 1.55, "stable_charges": [1, 0], "further_charges_may_be_stable": true, "transition_levels": [{"charges": "+1/0", "above_valence_band_eV": 1.55, "below_conduction_band_eV": 0.0, "kind": "shallow donor"}]}, "structure": {"cell": {"a": 3.692, "b": 18.704, "c": 6.313}, "sites": [["In", "4a", 0, 0.164, 0], ["As", "4a", 0, 0.3546, 0.001], ["S", "4a", 0, 0.0803, 0.3419], ["S", "4a", 0, 0.2505, 0.6501], ["S", "4a", 0, 0.4137, 0.3225]], "relaxed_in": "r²SCAN+rVV10", "starting_structure": "a calculated one from the Alexandria database"}, "ground_state": {"method": "r²SCAN+rVV10", "program": "our DFT code", "energy_above_hull_meV_per_atom": 40, "magnetic_order": "none"}, "notes_on_the_results": {"notes": ["VASP then ran DD-RSH-CAM on one of the defect's structures and on the perfect cell, with the atoms held. Those are the states that were stable in r²SCAN or might become so, and the hybrid hasn't tested any other charge. The valence-band top is the perfect cell's highest level, moved by r²SCAN's step from its k-point to the true top, and the gap of 1.5 eV is DD-RSH-CAM's by our DFT code. DD-RSH-CAM's share of exact exchange falls from 100% at short range to 11% at long range, which is the inverse of the crystal's electronic permittivity, and is half way between at 0.4 Å.", "As the Fermi level rises through the gap, the defect's charge goes from +1 to 0. (+1/0) is shallow: no supercell had that charge, and a hydrogen-like model with a calculated band mass of 0.43 free-electron masses binds it by under 0.01 eV. No negative state was found to be stable in the gap.", "Counting from the valence-band top, the study from r²SCAN+rVV10's energies, in HSE06's gap of 1.5 eV, has (+1/0) shallow, under 0.01 eV from the conduction-band bottom by a hydrogen-like model.", "At a charge of +1, it has 3 S at 2.03 to 2.15 Å, where In had 6 S at 2.60 to 2.74 Å (of which 3 S are now 3.33 to 3.51 Å away), and lies 0.8 Å off the site.", "No run was made at a charge of 0, so a deeper state there isn't ruled out. No run was made at a negative charge, since the search stops where PBEsol shows no level of the defect's own for more electrons, so such a state isn't ruled out."], "on_the_method": {"known_error": "This sort of defect wasn't checked systematically, but donors' levels deeper than 0.1 eV were 0.4 eV from measured ones on average, and anion vacancies' 0.2 eV."}}, "run_times": {"this_property": ["Our DFT code, r²SCAN DFPT permittivity and Born charges with their ground state (10 atoms, 60 k-points, further k-points of its own for the field's response): 28 s on 16 vCPUs (AMD EPYC).", "Our DFT code, RPA@r²SCAN dielectric matrix at one q-point with its ground state (10 atoms, 6 k-points, 909 empty bands, 150 eV screening cutoff): 31 s on 16 vCPUs (AMD EPYC).", "Our DFT code, DD-RSH-CAM single point (10 atoms, 100 k-points): 1.7 min on 16 vCPUs (Intel Xeon).", "Our DFT code, DD-RSH-CAM's screened stand-in single point with band energies (10 atoms, 100 k-points, bands at 2 k-points): 2.3 min on 16 vCPUs (Intel Xeon).", "Our DFT code, r²SCAN single point, 2 runs (10 atoms): 10 s (40 k-points) and 15 s (200 k-points) on 4 vCPUs (AMD EPYC).", "Our DFT code, r²SCAN single point with band energies, 3 runs (10 atoms, 40 k-points): from 10 s (bands at 8 k-points) to 21 s (bands at 63 k-points) on 4 vCPUs (AMD EPYC), summing to 45 s.", "Our DFT code, HSE06 single point with band energies (10 atoms, 100 k-points, bands at 2 k-points): 2.2 min on 16 vCPUs (Intel Xeon).", "Our DFT code, r²SCAN single point with band energies (10 atoms, 135 k-points, bands at 4 k-points): 17 s on 4 vCPUs (Intel Xeon).", "Our DFT code, r²SCAN DFPT Γ-point phonons, permittivity and Born charges with their ground state (10 atoms, 60 k-points, 240-point k-mesh for the density and further k-points of its own for the field's response): 67 s on 16 vCPUs (Intel Xeon).", "pydefect, finite-size charge corrections, 13 runs: 2 to 4 s each on 4 vCPUs, summing to 34 s.", "Its runs, timed or not, include those on the perfect crystal, and the semilocal search for the defect's structures."]}}